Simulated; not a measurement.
{"formula": "PuOsH5", "space_group": "Cmcm", "property": "refractive index and optical absorption", "method": {"name": "r²SCAN by independent particles, moved to HSE06's gap, without excitons, local fields, phonons or spin–orbit coupling", "program": "dft", "known_error": "In our test on PbTe, whose gap spin–orbit coupling nearly closes, this method falsely made it a solar cell of 28% efficiency."}, "notes": ["Spin–orbit coupling, which is left out, splits a partly filled f shell, and may change the gap and this spectrum markedly.", "The onsets share the error of HSE06's gap. We have no test on such magnets, and in our tests on four magnetic dioxides of actinides HSE06 missed the measured gap by 0.3 eV on average.", "The remaining notes are on the crystal's structure and ground state.", "A partly filled 5f shell has several states in r²SCAN, and a calculation can end in one that is up to 0.1 eV per atom above the lowest, with another gap and another ranking of the magnetic orders.", "r²SCAN puts the filled 5f levels of plutonium too high and the empty ones too low, so the real gap may be much wider than r²SCAN's.", "With spin–orbit coupling a gap in r²SCAN is usually too narrow, so it needn't be nearer the real one than the gap without.", "r²SCAN can choose the wrong magnetic order, or give one to a crystal that really has none."], "caution": "Some of these results are doubtful; see the notes after them.", "structure": {"cell": {"a": 4.897, "b": 8.373, "c": 6.261}, "sites": [["Pu", "4c", 0, 0.343, 0.25], ["Os", "4a", 0, 0, 0], ["H", "4c", 0, 0.8938, 0.25], ["H", "16h", 0.2429, 0.374, 0.5684]], "relaxed_in": "r²SCAN", "starting_structure": "a guess, made by putting other elements into another crystal's structure, and relaxing or resizing it with learned potentials"}, "values": {"refractive_index_at_long_wavelengths": 2.73, "electronic_permittivity": 7.44, "refractive_index_at_589_nm": 2.95, "refractive_index_at_589_nm_by_polarisation": {"along a": 2.93, "along b": 2.84, "along c": 3.07}, "birefringence_at_long_wavelengths": 0.186, "birefringence_at_589_nm": 0.228, "abbe_number": null, "onset_of_direct_absorption_at_1_per_μm_eV": 2.36, "onset_above_band_gap_eV": 0.05, "onset_of_direct_absorption_at_10_per_μm_eV": 2.65, "direct_absorption_at_589_nm_per_μm": 0, "efficiency_of_an_ideal_solar_cell_0.5_μm_thick_by_direct_absorption_percent": 14.6}, "ground_state": {"method": "r²SCAN", "program": "dft", "energy_above_hull_meV_per_atom": 0, "magnetic_order": "antiferromagnetic"}, "notes_on_the_results": {"notes": ["Spin–orbit coupling takes much of r²SCAN's gap, so this spectrum, which lacks it, may be far from the real one.", "Every transition is moved up by 1.77 eV, which makes the least direct gap 2.31 eV, as in HSE06. That is also its band gap.", "The transition across r²SCAN's least direct gap is forbidden or nearly so: its Kane energy 2|p|²/m is under 0.01 eV. The first transition at that point whose mean Kane energy is 1 eV or more lies 2.10 eV higher.", "Some polarisation reaches 1 per μm at 2.33 eV, and at 2.57 eV all of them do, a spread of 0.24 eV. By axis, it is first reached at 2.57 eV along a, 2.35 eV along b and 2.33 eV along c.", "Up to 9 eV, the mean ε₂, smoothed by 0.1 eV, has 5 peaks, of which the lowest in energy and the most prominent are 2.4 at 2.8 eV, 7.1 at 4.5 eV, 6.5 at 5.8 eV and 7.9 at 7.0 eV.", "The mean index rises by 0.3028 from 656 to 486 nm, for an Abbe number of 6.5, which doesn't count, since the crystal absorbs at or near those wavelengths.", "Sunlight (AM1.5G) offers 8.7 mA/cm² above the band gap of 2.31 eV, of which a film 500 nm thick on a mirror, with no reflection at its front, absorbs 7.9. With only the radiative loss of a perfect absorber with that gap, a film's efficiency would be 14.6%. That is as uncertain as the absorption near the edge.", "The shift exceeds the gap that it corrects, so the strength of the absorption near the edge is uncertain. Where that absorption is strong, the index is uncertain too, even at long wavelengths. In a magnet one shift for all transitions is crude, and those within an ion's own shell, which colour many such crystals, are missing. With Pu, spin–orbit coupling could lower the edge by anything from almost nothing to about 1.2 eV, and no value from this spectrum is corrected for that. If p, d or f levels of Pu and Os form a band edge, spin–orbit coupling mixes them, which can brighten a weak or forbidden transition, though not one that parity forbids, and can shrink the spread between polarisations. r²SCAN misplaces the f levels of Pu, so the transitions from or to them are unreliable.", "The remaining notes are on the crystal's structure and ground state.", "The ground state's moments on plutonium are the spins alone, without the orbital moments that spin–orbit coupling brings. The real moments on plutonium, and their order, may be quite different, or they may vanish."]}, "run_times": {"this_property": ["HSE06 single point with band energies, 2 runs (28 atoms, 32 k-points, bands at 1 k-point, spin-polarised): 4.2 to 4.7 min each on 16 vCPUs (Intel Xeon).", "PBEsol+U single point, 2 runs (28 atoms, 12 k-points, spin-polarised): 11 to 12 s each on 4 vCPUs (Intel Xeon).", "PBEsol+U search for the lowest filling of the orbitals (28 atoms, 12 k-points, spin-polarised, light settings): 99 s on 4 vCPUs (Intel Xeon).", "r²SCAN single point with independent-particle optics, 2 runs (28 atoms, 160 k-points, spin-polarised): 42 s (1 k-point for the optics, 102 empty bands) and 9.8 min (133 empty bands, k·p interpolation between the k-points) on 16 vCPUs (Intel Xeon).", "Together these used 5.3 vCPU-hours."]}}